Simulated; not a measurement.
{"material": "amorphous MgO on AlGaAs₂", "family": "amorphous insulators on silicon, germanium and other cubic channels", "design": {"channel": "AlGaAs2", "host": "Mg", "guest": null, "share": 0.1, "nitrogen": 0}, "what": "one periodic stack of amorphous MgO and AlGaAs₂(001), with two interfaces", "formula": "Al24Ga24Mg83As40O95", "method": "A stack is periodic, with two abrupt interfaces on AlGaAs₂(001), and has no native oxide, interlayer, hydrogen or fixed charge. Both of the channel's faces end in Al and Ga. The insulator has just enough extra anions to take the electrons of the faces' cut bonds. The channel is an unstrained, ordered cell of eight atoms, and not a random alloy. The insulator was melted and quenched between the faces by the learned potential PET-MAD, with every mass set to 25 u, under restraints that keep the channel whole, its back bonds free of anions, the anions apart and the film unpolarised. Then r²SCAN relaxed it for up to about eight steps at one k-point, with the channel's inner planes held, and lined up the two sides by the potentials at their atoms. The insulator's edges are medians over 6 cells of the glass alone, which PET-MAD quenched and r²SCAN relaxed. They are from PBE0 with 1/ε∞ of exact exchange, in one snapshot of PET-MAD's zero-point and 300 K vibrations. The channel's edges are HSE06's at r²SCAN's lattice, with the valence edge raised as spin–orbit coupling raises r²SCAN's. The code is our DFT code, but for the channel's lattice and spin–orbit shift and the glass's ε∞, which are VASP's.", "check_against_measurements": {"summary": "This method failed its check, against internal photoemission from one group on 12 channels and photoemission from seven groups on silicon. Between channels, a change in the insulator's conduction edge over the channel's valence edge was 0.68 eV off (root mean square), where 0.5 was allowed and predicting no change gives 0.70. A change of insulator was 0.69 eV off for electrons, against 0.64, and 0.87 for holes, against 0.92. Without silica, both were about twice as far off as predicting no change. Against internal photoemission, the conduction edges of insulators other than silica lay 0.5 eV too low on silicon, on average, and 0.5 eV too high on germanium. Barriers for holes were 0.7 eV too high on average, and Al₂O₃'s and HfO₂'s on silicon 0.9 to 2.3 eV too high. Nine of the alloy channels weren't compared, SiGe among them. The channel's gap, which the barrier for electrons subtracts, is unchecked, as are the density, the permittivity and the bonds.", "properties": {}}, "caveats": ["The potential feels no long-range field, and it sets where the ions near the interface end up, and so the interface's dipole. Melting eight pairs again in r²SCAN moved their mean barriers by up to 0.7 eV, and the standard errors leave that out.", "A stack has a gap if r²SCAN gives it over 0.3 eV at its one k-point. The others are averaged in, and the mean is unsound if they are the majority.", "By our own rule, a cell is partly crystallised if its cations' strongest Bragg peak is over half a perfect crystal's. Glassy ones have 0.15 to 0.4 of it, and some lie between.", "The hybrid's gaps of these glasses can miss those of real films by about 2 eV either way. Silica's is 9.9 eV against a measured 8.9 (Afanas'ev and Stesmans, 2000)."], "this_stack": {"electron_barrier_ev": 0.628, "hole_barrier_ev": 3.297, "r2scan_gap_at_one_k_point_ev": 2.108}, "mean_of_all_stacks": {"electron_barrier_ev": 0.803, "hole_barrier_ev": 3.122, "percent_with_a_gap": 100.0}, "partly_crystallised": false, "strongest_bragg_peak_of_the_cations": 0.377, "mean_atom_of_the_channel_faces": {"bonds_to_insulator_anions": 2.062, "bonds_to_insulator_cations": 0.5, "bonds_along_the_face": 0.0, "share_with_under_four_bonds": 0.0}, "largest_force_left_ev_angstrom": 0.121, "quench_ps": 14.1, "structure_from_learned_potential": {"lattice_angstrom": [[11.347, 0.0, 0.0], [0.0, 11.347, 0.0], [0.0, 0.0, 32.415]], "sites_fractional": [["Al", 0.9915, 0.9822, 0.4374], ["Ga", 0.281, 0.2908, 0.4316], ["Al", 0.0025, 0.4675, 0.44], ["Ga", 0.2732, 0.7565, 0.4292], ["Al", 0.4796, 0.9677, 0.4415], ["Ga", 0.7901, 0.2675, 0.4348], ["Al", 0.5043, 0.4779, 0.4465], ["Ga", 0.7814, 0.7824, 0.4468], ["As", 0.1347, 0.3839, 0.3885], ["As", 0.3831, 0.1254, 0.396], ["As", 0.123, 0.8673, 0.392], ["As", 0.4005, 0.6196, 0.394], ["As", 0.6319, 0.3723, 0.3965], ["As", 0.8823, 0.1185, 0.3919], ["As", 0.63, 0.8717, 0.3984], ["As", 0.8796, 0.623, 0.4029], ["Al", 0.0034, 0.2504, 0.3492], ["Ga", 0.2488, 0.0016, 0.3504], ["Al", 0.9953, 0.7426, 0.3513], ["Ga", 0.2619, 0.5107, 0.3486], ["Al", 0.5055, 0.2517, 0.3506], ["Ga", 0.7475, 0.9995, 0.3509], ["Al", 0.5091, 0.7535, 0.3502], ["Ga", 0.7515, 0.5057, 0.353], ["As", 0.1246, 0.125, 0.3063], ["As", 0.3754, 0.375, 0.3063], ["As", 0.1246, 0.625, 0.3063], ["As", 0.3754, 0.875, 0.3063], ["As", 0.6246, 0.125, 0.3063], ["As", 0.8754, 0.375, 0.3063], ["As", 0.6246, 0.625, 0.3063], ["As", 0.8754, 0.875, 0.3063], ["Al", 0.0, 0.0, 0.2625], ["Ga", 0.25, 0.25, 0.2625], ["Al", 0.0, 0.5, 0.2625], ["Ga", 0.25, 0.75, 0.2625], ["Al", 0.5, 0.0, 0.2625], ["Ga", 0.75, 0.25, 0.2625], ["Al", 0.5, 0.5, 0.2625], ["Ga", 0.75, 0.75, 0.2625], ["As", 0.1246, 0.375, 0.2188], ["As", 0.3754, 0.125, 0.2188], ["As", 0.1246, 0.875, 0.2188], ["As", 0.3754, 0.625, 0.2188], ["As", 0.6246, 0.375, 0.2188], ["As", 0.8754, 0.125, 0.2188], ["As", 0.6246, 0.875, 0.2188], ["As", 0.8754, 0.625, 0.2188], ["Al", 0.0, 0.25, 0.175], ["Ga", 0.25, 0.0, 0.175], ["Al", 0.0, 0.75, 0.175], ["Ga", 0.25, 0.5, 0.175], ["Al", 0.5, 0.25, 0.175], ["Ga", 0.75, 0.0, 0.175], ["Al", 0.5, 0.75, 0.175], ["Ga", 0.75, 0.5, 0.175], ["As", 0.1246, 0.125, 0.1313], ["As", 0.3754, 0.375, 0.1313], ["As", 0.1246, 0.625, 0.1313], ["As", 0.3754, 0.875, 0.1313], ["As", 0.6246, 0.125, 0.1313], ["As", 0.8754, 0.375, 0.1313], ["As", 0.6246, 0.625, 0.1313], ["As", 0.8754, 0.875, 0.1313], ["Al", 0.9885, 0.012, 0.0887], ["Ga", 0.2484, 0.2536, 0.0877], ["Al", 0.9982, 0.5015, 0.0851], ["Ga", 0.2509, 0.7494, 0.0877], ["Al", 0.4993, 0.0023, 0.0849], ["Ga", 0.747, 0.2552, 0.0858], ["Al", 0.4911, 0.5125, 0.0872], ["Ga", 0.7455, 0.7549, 0.0832], ["As", 0.1259, 0.3762, 0.0423], ["As", 0.38, 0.1404, 0.0419], ["As", 0.113, 0.883, 0.0498], ["As", 0.3863, 0.6499, 0.0405], ["As", 0.6142, 0.3847, 0.0443], ["As", 0.8787, 0.1409, 0.039], ["As", 0.6186, 0.8849, 0.0361], ["As", 0.88, 0.6302, 0.0365], ["Al", 0.0314, 0.2379, 0.9928], ["Ga", 0.2291, 0.0232, 0.0104], ["Al", 0.9846, 0.7964, 0.997], ["Ga", 0.2698, 0.5005, 0.006], ["Al", 0.4756, 0.2923, 0.995], ["Ga", 0.7662, 0.0042, 0.9952], ["Al", 0.5335, 0.7691, 0.9741], ["Ga", 0.7263, 0.5143, 0.9995], ["O", 0.9049, 0.8771, 0.5752], ["Mg", 0.6216, 0.1493, 0.5051], ["O", 0.518, 0.6792, 0.6532], ["O", 0.3491, 0.5582, 0.7039], ["Mg", 0.1569, 0.9229, 0.6596], ["O", 0.1406, 0.9871, 0.6], ["Mg", 0.2515, 0.7432, 0.9642], ["Mg", 0.25, 0.6684, 0.8506], ["O", 0.4217, 0.5102, 0.7962], ["Mg", 0.16, 0.0987, 0.5519], ["Mg", 0.1535, 0.9845, 0.7666], ["O", 0.7397, 0.7718, 0.5023], ["Mg", 0.6003, 0.5532, 0.6236], ["O", 0.4841, 0.4513, 0.8864], ["Mg", 0.6962, 0.037, 0.5988], ["O", 0.3696, 0.4081, 0.4602], ["O", 0.7548, 0.0677, 0.9412], ["Mg", 0.7199, 0.2616, 0.6356], ["Mg", 0.1219, 0.9509, 0.8527], ["Mg", 0.7145, 0.4122, 0.5156], ["O", 0.255, 0.6906, 0.4806], ["O", 0.9188, 0.0002, 0.6748], ["Mg", 0.9304, 0.1783, 0.6759], ["Mg", 0.0573, 0.2465, 0.7874], ["Mg", 0.5711, 0.1409, 0.733], ["O", 0.7451, 0.4371, 0.9474], ["Mg", 0.3135, 0.9043, 0.5996], ["O", 0.2613, 0.0049, 0.8143], ["Mg", 0.4961, 0.3458, 0.7738], ["O", 0.1759, 0.3951, 0.7331], ["Mg", 0.9723, 0.0448, 0.6123], ["Mg", 0.8578, 0.9807, 0.8085], ["O", 0.6342, 0.6408, 0.9706], ["O", 0.4812, 0.2204, 0.5358], ["O", 0.7171, 0.3374, 0.5718], ["Mg", 0.3726, 0.7006, 0.7837], ["Mg", 0.2641, 0.1684, 0.8529], ["Mg", 0.6645, 0.5401, 0.7602], ["Mg", 0.3014, 0.4569, 0.9225], ["Mg", 0.2911, 0.8333, 0.5112], ["Mg", 0.0376, 0.5976, 0.6211], ["O", 0.3437, 0.8976, 0.4535], ["O", 0.7468, 0.4332, 0.6518], ["O", 0.739, 0.9874, 0.8534], ["O", 0.6193, 0.8574, 0.9372], ["Mg", 0.8288, 0.201, 0.5532], ["Mg", 0.4463, 0.3952, 0.6832], ["O", 0.3047, 0.2873, 0.899], ["Mg", 0.6081, 0.5288, 0.9223], ["O", 0.2233, 0.0462, 0.8962], ["Mg", 0.8614, 0.588, 0.6832], ["O", 0.1277, 0.8859, 0.718], ["O", 0.4794, 0.9617, 0.8786], ["O", 0.8124, 0.545, 0.5372], ["O", 0.2212, 0.5733, 0.9573], ["O", 0.2928, 0.4718, 0.5433], ["O", 0.8621, 0.8748, 0.978], ["Mg", 0.8984, 0.4117, 0.9181], ["Mg", 0.0448, 0.2272, 0.4853], ["Mg", 0.9869, 0.5245, 0.5345], ["Mg", 0.0751, 0.4339, 0.8516], ["Mg", 0.3508, 0.4049, 0.8453], ["O", 0.6442, 0.6747, 0.5802], ["Mg", 0.5476, 0.2958, 0.5839], ["Mg", 0.0477, 0.7406, 0.8067], ["Mg", 0.3431, 0.6624, 0.6501], ["O", 0.4093, 0.7478, 0.8394], ["O", 0.8614, 0.771, 0.9012], ["Mg", 0.1543, 0.2138, 0.919], ["O", 0.2041, 0.6582, 0.7881], ["O", 0.1222, 0.1176, 0.9757], ["O", 0.6348, 0.7059, 0.7498], ["Mg", 0.4771, 0.2762, 0.9017], ["O", 0.9942, 0.0194, 0.8891], ["Mg", 0.5462, 0.5559, 0.8404], ["O", 0.548, 0.9914, 0.6995], ["O", 0.0402, 0.5533, 0.6861], ["Mg", 0.2492, 0.5215, 0.487], ["O", 0.5852, 0.1664, 0.6211], ["Mg", 0.522, 0.784, 0.8888], ["O", 0.2637, 0.9229, 0.9675], ["Mg", 0.6125, 0.0913, 0.8261], ["O", 0.0141, 0.9106, 0.7934], ["Mg", 0.3562, 0.9544, 0.9199], ["Mg", 0.5778, 0.8851, 0.75], ["O", 0.3044, 0.8258, 0.6536], ["O", 0.3756, 0.398, 0.977], ["O", 0.8344, 0.1507, 0.6143], ["O", 0.0789, 0.4936, 0.485], ["Mg", 0.3123, 0.4113, 0.6029], ["O", 0.8289, 0.2913, 0.8819], ["Mg", 0.0779, 0.8211, 0.5811], ["Mg", 0.2321, 0.1777, 0.634], ["O", 0.5525, 0.2367, 0.9536], ["O", 0.6962, 0.4785, 0.8162], ["Mg", 0.9446, 0.1747, 0.8633], ["O", 0.2253, 0.2322, 0.4825], ["Mg", 0.8044, 0.659, 0.8617], ["Mg", 0.8473, 0.9457, 0.9023], ["O", 0.7757, 0.939, 0.7518], ["O", 0.0471, 0.6605, 0.5621], ["O", 0.7312, 0.0599, 0.5405], ["Mg", 0.8689, 0.5102, 0.7994], ["Mg", 0.2499, 0.0557, 0.4703], ["O", 0.4845, 0.4225, 0.6201], ["Mg", 0.8771, 0.8207, 0.6438], ["O", 0.0786, 0.0597, 0.4709], ["Mg", 0.1074, 0.9706, 0.937], ["Mg", 0.734, 0.0001, 0.6874], ["Mg", 0.6539, 0.6392, 0.5223], ["Mg", 0.7569, 0.7587, 0.9477], ["O", 0.6539, 0.2277, 0.785], ["O", 0.0081, 0.418, 0.7957], ["O", 0.9913, 0.4415, 0.5894], ["Mg", 0.0049, 0.4327, 0.7333], ["O", 0.8843, 0.904, 0.4632], ["O", 0.5047, 0.0183, 0.7851], ["O", 0.4127, 0.7617, 0.9382], ["O", 0.4818, 0.9513, 0.5944], ["O", 0.3819, 0.2582, 0.817], ["Mg", 0.8329, 0.7053, 0.5687], ["O", 0.5908, 0.5133, 0.4887], ["Mg", 0.8102, 0.1894, 0.7577], ["O", 0.5779, 0.435, 0.7245], ["Mg", 0.8238, 0.4692, 0.5973], ["Mg", 0.4085, 0.9235, 0.826], ["O", 0.3128, 0.0573, 0.6659], ["O", 0.9194, 0.284, 0.7236], ["Mg", 0.7071, 0.3111, 0.8394], ["O", 0.8984, 0.7552, 0.7074], ["O", 0.0174, 0.3063, 0.9445], ["Mg", 0.3721, 0.9123, 0.699], ["Mg", 0.5832, 0.8039, 0.6159], ["Mg", 0.2542, 0.25, 0.7146], ["O", 0.1208, 0.7751, 0.8621], ["O", 0.0046, 0.1906, 0.544], ["O", 0.8777, 0.6834, 0.8057], ["Mg", 0.0617, 0.2921, 0.59], ["O", 0.9318, 0.3355, 0.4532], ["O", 0.0756, 0.787, 0.9532], ["Mg", 0.5005, 0.6608, 0.7119], ["Mg", 0.4484, 0.0462, 0.5423], ["Mg", 0.3297, 0.3054, 0.525], ["Mg", 0.799, 0.7523, 0.7566], ["O", 0.6082, 0.1969, 0.8742], ["Mg", 0.481, 0.0573, 0.6463], ["Mg", 0.2195, 0.6172, 0.5652], ["O", 0.2281, 0.5062, 0.8669], ["O", 0.0626, 0.1915, 0.6392], ["O", 0.6366, 0.6515, 0.8791], ["Mg", 0.7454, 0.3717, 0.7088], ["O", 0.7222, 0.1843, 0.7001], ["O", 0.5254, 0.0215, 0.4877], ["O", 0.8581, 0.6409, 0.6253], ["O", 0.7142, 0.902, 0.637], ["Mg", 0.82, 0.9214, 0.5217], ["O", 0.9121, 0.1466, 0.8029], ["O", 0.0558, 0.7827, 0.6409], ["O", 0.8243, 0.5108, 0.7376], ["O", 0.226, 0.5572, 0.6236], ["O", 0.183, 0.1505, 0.7562], ["Mg", 0.019, 0.6976, 0.9039], ["Mg", 0.7134, 0.2378, 0.9272], ["Mg", 0.3544, 0.131, 0.7778], ["O", 0.7373, 0.2604, 0.4887], ["Mg", 0.1993, 0.4739, 0.6784], ["Mg", 0.6245, 0.016, 0.9047], ["O", 0.9502, 0.5405, 0.8801], ["O", 0.4228, 0.8018, 0.741], ["O", 0.2885, 0.3286, 0.6603], ["O", 0.4258, 0.2378, 0.7314], ["Mg", 0.2668, 0.5134, 0.7598], ["O", 0.2579, 0.7802, 0.5655], ["Mg", 0.0718, 0.7252, 0.6976], ["O", 0.238, 0.2478, 0.5776], ["O", 0.2865, 0.0047, 0.5276], ["O", 0.1022, 0.2503, 0.8527], ["Mg", 0.9517, 0.9165, 0.7267]]}, "structure_after_r2scan": {"lattice_angstrom": [[11.347, 0.0, 0.0], [0.0, 11.347, 0.0], [0.0, 0.0, 32.415]], "sites_fractional": [["Al", 0.9881, 0.9766, 0.4388], ["Ga", 0.2776, 0.283, 0.4321], ["Al", 0.9995, 0.4612, 0.4408], ["Ga", 0.2696, 0.75, 0.43], ["Al", 0.4755, 0.9612, 0.4418], ["Ga", 0.7866, 0.2618, 0.4361], ["Al", 0.5001, 0.4721, 0.4465], ["Ga", 0.7791, 0.7759, 0.4477], ["As", 0.1325, 0.3794, 0.3891], ["As", 0.3823, 0.1208, 0.3963], ["As", 0.1213, 0.8646, 0.3929], ["As", 0.3988, 0.6163, 0.3945], ["As", 0.6316, 0.3694, 0.397], ["As", 0.8813, 0.1151, 0.393], ["As", 0.629, 0.8679, 0.3989], ["As", 0.879, 0.6194, 0.4033], ["Al", 0.0009, 0.2478, 0.3495], ["Ga", 0.2472, 0.9992, 0.3509], ["Al", 0.9937, 0.7409, 0.3514], ["Ga", 0.2595, 0.5081, 0.3491], ["Al", 0.5049, 0.2501, 0.351], ["Ga", 0.746, 0.9974, 0.3513], ["Al", 0.5076, 0.7516, 0.3506], ["Ga", 0.7507, 0.504, 0.3531], ["As", 0.1246, 0.125, 0.3063], ["As", 0.3754, 0.375, 0.3063], ["As", 0.1246, 0.625, 0.3063], ["As", 0.3754, 0.875, 0.3063], ["As", 0.6246, 0.125, 0.3063], ["As", 0.8754, 0.375, 0.3063], ["As", 0.6246, 0.625, 0.3063], ["As", 0.8754, 0.875, 0.3063], ["Al", 0.0, 0.0, 0.2625], ["Ga", 0.25, 0.25, 0.2625], ["Al", 0.0, 0.5, 0.2625], ["Ga", 0.25, 0.75, 0.2625], ["Al", 0.5, 0.0, 0.2625], ["Ga", 0.75, 0.25, 0.2625], ["Al", 0.5, 0.5, 0.2625], ["Ga", 0.75, 0.75, 0.2625], ["As", 0.1246, 0.375, 0.2188], ["As", 0.3754, 0.125, 0.2188], ["As", 0.1246, 0.875, 0.2188], ["As", 0.3754, 0.625, 0.2188], ["As", 0.6246, 0.375, 0.2188], ["As", 0.8754, 0.125, 0.2188], ["As", 0.6246, 0.875, 0.2188], ["As", 0.8754, 0.625, 0.2188], ["Al", 0.0, 0.25, 0.175], ["Ga", 0.25, 0.0, 0.175], ["Al", 0.0, 0.75, 0.175], ["Ga", 0.25, 0.5, 0.175], ["Al", 0.5, 0.25, 0.175], ["Ga", 0.75, 0.0, 0.175], ["Al", 0.5, 0.75, 0.175], ["Ga", 0.75, 0.5, 0.175], ["As", 0.1246, 0.125, 0.1313], ["As", 0.3754, 0.375, 0.1313], ["As", 0.1246, 0.625, 0.1313], ["As", 0.3754, 0.875, 0.1313], ["As", 0.6246, 0.125, 0.1313], ["As", 0.8754, 0.375, 0.1313], ["As", 0.6246, 0.625, 0.1313], ["As", 0.8754, 0.875, 0.1313], ["Al", 0.9879, 0.0118, 0.0889], ["Ga", 0.2469, 0.2537, 0.0884], ["Al", 0.9979, 0.5001, 0.0851], ["Ga", 0.2509, 0.7494, 0.0881], ["Al", 0.4992, 0.0009, 0.0853], ["Ga", 0.7472, 0.2538, 0.0866], ["Al", 0.4918, 0.511, 0.0874], ["Ga", 0.744, 0.7542, 0.0837], ["As", 0.1241, 0.3728, 0.0424], ["As", 0.376, 0.1363, 0.0434], ["As", 0.1096, 0.8778, 0.0508], ["As", 0.386, 0.6481, 0.0408], ["As", 0.6115, 0.3783, 0.0457], ["As", 0.876, 0.1387, 0.0395], ["As", 0.6152, 0.8795, 0.0367], ["As", 0.8751, 0.626, 0.037], ["Al", 0.0293, 0.2313, 0.9937], ["Ga", 0.2262, 0.0175, 0.0116], ["Al", 0.9812, 0.7894, 0.9986], ["Ga", 0.2698, 0.4954, 0.0069], ["Al", 0.4724, 0.2847, 0.9971], ["Ga", 0.7628, 0.998, 0.9971], ["Al", 0.5251, 0.759, 0.9745], ["Ga", 0.72, 0.5075, 0.0005], ["O", 0.8989, 0.8666, 0.5764], ["Mg", 0.6154, 0.138, 0.5059], ["O", 0.5071, 0.6634, 0.6544], ["O", 0.3384, 0.5404, 0.7056], ["Mg", 0.1463, 0.9058, 0.6616], ["O", 0.1314, 0.9718, 0.6012], ["Mg", 0.2469, 0.7339, 0.9651], ["Mg", 0.241, 0.6501, 0.852], ["O", 0.4128, 0.4904, 0.7977], ["Mg", 0.1501, 0.0831, 0.5526], ["Mg", 0.14, 0.9663, 0.7681], ["O", 0.7399, 0.7604, 0.5034], ["Mg", 0.5866, 0.5379, 0.6236], ["O", 0.4751, 0.4349, 0.8884], ["Mg", 0.6909, 0.023, 0.5999], ["O", 0.366, 0.4011, 0.4598], ["O", 0.7481, 0.0565, 0.9431], ["Mg", 0.7105, 0.2483, 0.6362], ["Mg", 0.1114, 0.9339, 0.8545], ["Mg", 0.7064, 0.4008, 0.5166], ["O", 0.2536, 0.6816, 0.4811], ["O", 0.9056, 0.9834, 0.6768], ["Mg", 0.919, 0.1613, 0.6772], ["Mg", 0.0456, 0.229, 0.7891], ["Mg", 0.5584, 0.1202, 0.7348], ["O", 0.7386, 0.4296, 0.949], ["Mg", 0.3043, 0.8889, 0.6021], ["O", 0.2496, 0.9878, 0.8154], ["Mg", 0.4871, 0.3235, 0.7754], ["O", 0.1627, 0.3785, 0.7352], ["Mg", 0.9626, 0.0273, 0.6138], ["Mg", 0.8454, 0.9621, 0.8105], ["O", 0.6255, 0.6307, 0.9726], ["O", 0.4728, 0.2075, 0.5366], ["O", 0.7073, 0.3255, 0.5732], ["Mg", 0.3636, 0.6821, 0.7849], ["Mg", 0.2566, 0.1487, 0.8547], ["Mg", 0.6505, 0.5183, 0.7615], ["Mg", 0.2949, 0.4412, 0.924], ["Mg", 0.2875, 0.8229, 0.5125], ["Mg", 0.0275, 0.5821, 0.6226], ["O", 0.3398, 0.8901, 0.4541], ["O", 0.7384, 0.4188, 0.6536], ["O", 0.7303, 0.9706, 0.856], ["O", 0.615, 0.8442, 0.9381], ["Mg", 0.8212, 0.1901, 0.5545], ["Mg", 0.4356, 0.3752, 0.6846], ["O", 0.2968, 0.2696, 0.9013], ["Mg", 0.599, 0.5165, 0.9241], ["O", 0.2165, 0.0263, 0.8973], ["Mg", 0.8482, 0.5693, 0.6838], ["O", 0.1116, 0.8683, 0.7199], ["O", 0.4733, 0.9482, 0.8781], ["O", 0.8071, 0.531, 0.5376], ["O", 0.2193, 0.5644, 0.958], ["O", 0.2832, 0.4583, 0.5444], ["O", 0.8597, 0.8697, 0.9802], ["Mg", 0.8898, 0.3988, 0.9194], ["Mg", 0.0387, 0.2189, 0.4864], ["Mg", 0.9808, 0.5063, 0.5354], ["Mg", 0.065, 0.4176, 0.8534], ["Mg", 0.3421, 0.3854, 0.8469], ["O", 0.6316, 0.6573, 0.5807], ["Mg", 0.5382, 0.2813, 0.5849], ["Mg", 0.0378, 0.7234, 0.8088], ["Mg", 0.3315, 0.6442, 0.6519], ["O", 0.4001, 0.7314, 0.8405], ["O", 0.8549, 0.7557, 0.9052], ["Mg", 0.1434, 0.1995, 0.9189], ["O", 0.1943, 0.64, 0.7899], ["O", 0.1183, 0.1094, 0.977], ["O", 0.6216, 0.6846, 0.7522], ["Mg", 0.4688, 0.2595, 0.9043], ["O", 0.9865, 0.0058, 0.8918], ["Mg", 0.5381, 0.5366, 0.8419], ["O", 0.5384, 0.9715, 0.7002], ["O", 0.0279, 0.5361, 0.6873], ["Mg", 0.2461, 0.5119, 0.4874], ["O", 0.5772, 0.1508, 0.6216], ["Mg", 0.5182, 0.7705, 0.8888], ["O", 0.2627, 0.9141, 0.97], ["Mg", 0.5966, 0.0712, 0.8286], ["O", 0.0026, 0.8931, 0.7962], ["Mg", 0.3507, 0.9362, 0.9202], ["Mg", 0.5681, 0.8664, 0.7513], ["O", 0.2917, 0.8063, 0.6556], ["O", 0.3734, 0.3907, 0.9791], ["O", 0.8274, 0.1379, 0.6159], ["O", 0.0756, 0.4859, 0.486], ["Mg", 0.3005, 0.3948, 0.6043], ["O", 0.8203, 0.2769, 0.8837], ["Mg", 0.0711, 0.8073, 0.5824], ["Mg", 0.2235, 0.1598, 0.6351], ["O", 0.5484, 0.2276, 0.956], ["O", 0.6833, 0.4554, 0.8173], ["Mg", 0.9339, 0.1579, 0.8646], ["O", 0.2199, 0.2238, 0.4825], ["Mg", 0.7986, 0.6453, 0.865], ["Mg", 0.8403, 0.9314, 0.9057], ["O", 0.7621, 0.9179, 0.754], ["O", 0.0341, 0.6467, 0.5634], ["O", 0.7246, 0.0487, 0.5418], ["Mg", 0.8554, 0.4927, 0.8014], ["Mg", 0.245, 0.0465, 0.4712], ["O", 0.4731, 0.4053, 0.6217], ["Mg", 0.8661, 0.8038, 0.6446], ["O", 0.0735, 0.0499, 0.474], ["Mg", 0.1026, 0.959, 0.9392], ["Mg", 0.7224, 0.9824, 0.6886], ["Mg", 0.6506, 0.6291, 0.523], ["Mg", 0.7522, 0.7485, 0.9523], ["O", 0.642, 0.2056, 0.7872], ["O", 0.9947, 0.3999, 0.7979], ["O", 0.9815, 0.4256, 0.591], ["Mg", 0.9916, 0.4164, 0.7353], ["O", 0.8783, 0.8996, 0.4638], ["O", 0.493, 0.9996, 0.7858], ["O", 0.406, 0.7552, 0.9381], ["O", 0.4728, 0.9343, 0.5953], ["O", 0.3733, 0.2375, 0.8188], ["Mg", 0.841, 0.6904, 0.5678], ["O", 0.5848, 0.5039, 0.4896], ["Mg", 0.7977, 0.1705, 0.759], ["O", 0.568, 0.4106, 0.7258], ["Mg", 0.8136, 0.4585, 0.5982], ["Mg", 0.3964, 0.9058, 0.8265], ["O", 0.306, 0.0367, 0.6651], ["O", 0.9048, 0.268, 0.7249], ["Mg", 0.6972, 0.29, 0.8409], ["O", 0.8847, 0.7366, 0.7087], ["O", 0.0126, 0.2975, 0.9455], ["Mg", 0.3664, 0.8942, 0.6991], ["Mg", 0.5747, 0.7872, 0.6162], ["Mg", 0.2399, 0.2342, 0.7163], ["O", 0.1126, 0.7581, 0.864], ["O", 0.9963, 0.1795, 0.5451], ["O", 0.8675, 0.6662, 0.808], ["Mg", 0.0517, 0.2757, 0.5926], ["O", 0.927, 0.3307, 0.455], ["O", 0.0726, 0.7776, 0.9551], ["Mg", 0.4892, 0.6447, 0.7129], ["Mg", 0.4418, 0.0327, 0.5435], ["Mg", 0.3209, 0.2922, 0.5264], ["Mg", 0.7866, 0.7301, 0.7582], ["O", 0.5992, 0.1791, 0.8768], ["Mg", 0.4744, 0.0402, 0.6467], ["Mg", 0.2091, 0.6034, 0.5663], ["O", 0.2193, 0.4874, 0.8682], ["O", 0.0545, 0.1737, 0.6417], ["O", 0.6284, 0.6348, 0.8799], ["Mg", 0.7355, 0.3533, 0.7102], ["O", 0.7092, 0.1646, 0.7019], ["O", 0.5202, 0.0091, 0.489], ["O", 0.8487, 0.626, 0.6257], ["O", 0.7046, 0.8863, 0.6377], ["Mg", 0.815, 0.9121, 0.5225], ["O", 0.9004, 0.1284, 0.8044], ["O", 0.0446, 0.7674, 0.642], ["O", 0.8125, 0.495, 0.7395], ["O", 0.2141, 0.5407, 0.6249], ["O", 0.1692, 0.1324, 0.7573], ["Mg", 0.0131, 0.6832, 0.9067], ["Mg", 0.7059, 0.2236, 0.9287], ["Mg", 0.3414, 0.1126, 0.7787], ["O", 0.7318, 0.2495, 0.4896], ["Mg", 0.1872, 0.4565, 0.6801], ["Mg", 0.6178, 0.0022, 0.9063], ["O", 0.9434, 0.5271, 0.8823], ["O", 0.4123, 0.7844, 0.742], ["O", 0.2767, 0.3116, 0.6621], ["O", 0.4123, 0.2179, 0.7329], ["Mg", 0.2566, 0.4955, 0.7613], ["O", 0.2494, 0.7667, 0.5664], ["Mg", 0.0579, 0.7088, 0.6985], ["O", 0.2283, 0.2322, 0.5789], ["O", 0.2799, 0.9937, 0.5285], ["O", 0.0934, 0.2318, 0.8545], ["Mg", 0.9366, 0.8976, 0.7283]]}, "definitions": "The barrier for holes is the channel's valence edge less the insulator's, and that for electrons is the insulator's conduction edge less the channel's. By our own rule, the glass's valence edge passes over one filled level for every 20 anions, which in oxides usually puts it 0.2 to 0.7 eV under the highest, and with nitrogen can put it further. Its conduction edge passes over up to as many empty levels that are spread over fewer than ten atoms.", "run_times": ["r²SCAN and HSE06 on the channel's crystal in our DFT code (8 atoms): 41 s on 16 vCPUs (AMD EPYC).", "melt, quench and vibrations of the glass with PET-MAD, 6 runs (132 atoms): 2,167 to 2,276 s each on 4 vCPUs (AMD EPYC).", "r²SCAN relaxation of the glass in our DFT code, 6 runs (132 atoms): 111 to 925 s each on 16 vCPUs (AMD EPYC, Intel Xeon).", "levels of the glass in our DFT code, once with HSE06 and twice with dielectric-dependent PBE0, 6 runs (132 atoms): 323 to 548 s each on 16 vCPUs (AMD EPYC).", "melt and quench of the insulator on the channel with PET-MAD, 10 runs (266 atoms): 549 to 1,612 s each on 16 vCPUs (AMD EPYC, Intel Xeon).", "r²SCAN relaxation of the stack in our DFT code, 10 runs (266 atoms): 168 to 747 s each on 16 vCPUs (AMD EPYC, Intel Xeon)."]}